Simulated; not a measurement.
{"formula": "LaCu2Ga2", "space_group": "I4/mmm", "property": "orbital make-up of the electronic states", "method": {"name": "r²SCAN, with Löwdin's projections of the states", "program": "our DFT code", "known_error": "In our tests on 61 crystals, our DFT code and VASP agreed within 0.05 eV on a centre and 1 point on a share nine times in ten, but another choice of orbitals often changes a share by 10 to 60% of itself, and typically moves a centre by 0.1 eV, or by 0.3 for an early metal's d and 0.7 for a metal's p."}, "notes": ["Our DFT code projects the states on free atoms' orbitals, made orthogonal by Löwdin's method, and our own script averages over energy, so counts and shares are approximate.", "A shell's centre is the mean energy of the middle 80% of its filled states, over all its element's atoms, and its marks are the means around their 10% and 90% points. Its count includes its share of the bonds, so a formally empty shell has one too.", "Energies are from the Fermi level, and states are counted down to −12 eV, or −17 for La 5d, Ga 4s and Ga 4p. A shell may have gaps between its marks, so its centre is a mean and needn't be a level. Weight in a distant band can pull a mark far out, and the centre too.", "Densities of states are of both spins, and are converged to about 5%, except beside narrow peaks and in dips. Those at the Fermi level are averaged over about 0.1 eV, so beside a steep edge they take in its tail.", "The rest of the states lies in shells that aren't named, such as most elements' outer s, or in no orbital, as between the atoms. Most metals' empty p shells aren't projected on, so their neighbours' counts and shares take in part of that weight.", "The d shell of La is wide enough to take in part of the neighbours' states, so its weight in the filled states and at the Fermi level can be too high.", "The f shell of La is empty in the free atom, so its count is mixed in from other states, and its weight in the filled states and at the Fermi level depends much on the projection."], "caution": "The crystal's structure or ground state is in some doubt; see the notes after the results.", "values": {"filled_shells": {"La 5d": {"electrons_per_atom": 2.2, "centre_eV": -2.23, "lower_mark_eV": -6.3, "upper_mark_eV": -0.2}, "La 4f": {"electrons_per_atom": 0.2, "centre_eV": -1.66, "lower_mark_eV": -4.3, "upper_mark_eV": -0.2}, "Cu 3d": {"electrons_per_atom": 9.7, "centre_eV": -3.23, "lower_mark_eV": -3.8, "upper_mark_eV": -2.4}, "Ga 4s": {"electrons_per_atom": 1.2, "centre_eV": -6.24, "lower_mark_eV": -9.0, "upper_mark_eV": -1.7}, "Ga 4p": {"electrons_per_atom": 2.3, "centre_eV": -2.8, "lower_mark_eV": -7.2, "upper_mark_eV": -0.4}}, "states_at_the_fermi_level_per_eV_per_atom": 0.55, "mean_states_per_eV_per_atom_in_ranges_from_the_fermi_level": {"−1.5 to 0 eV": 0.57, "−0.3 to 0 eV": 0.6, "0 to 0.3 eV": 0.5, "0 to 1.5 eV": 0.38}, "shares_at_the_fermi_level_percent": {"Ga 4p": 38, "La 5d": 34, "Cu 3d": 11, "Ga 4s": 3, "La 4f": 3, "the rest": 11}, "states_at_the_fermi_level_per_eV_per_atom_of_its_element": {"La 5d": 0.95, "La 4f": 0.086, "Cu 3d": 0.15, "Ga 4s": 0.046, "Ga 4p": 0.52}}, "structure": {"cell": {"a": 4.199, "c": 10.411}, "sites": [["La", "2a", 0, 0, 0], ["Cu", "4e", 0, 0, 0.3801], ["Ga", "4d", 0, 0.5, 0.25]], "relaxed_in": "r²SCAN", "starting_structure": "a calculated one from the Alexandria database"}, "ground_state": {"method": "r²SCAN", "program": "our DFT code", "energy_above_hull_meV_per_atom": 49, "magnetic_order": "none"}, "notes_on_the_results": {"notes": ["Within 1.5 eV of the Fermi level the density of states, per eV and atom and averaged over about 0.1 eV, is highest (0.69) at −0.35 eV. Within 1.5 eV of the Fermi level it is lowest (0.26) at the upper end of that range.", "The remaining notes are on the crystal's structure and ground state.", "Another structure of this formula, one from Alexandria in space group P4/nmm, lies 35 meV per atom below the crystal."]}, "run_times": {"this_property": ["Our DFT code, r²SCAN single point with density of states (5 atoms, 9×9×9 k-mesh, 17×17×17 k-mesh for the density of states): 33 s on 4 vCPUs (AMD EPYC)."]}}